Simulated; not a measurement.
{"formula": "C14H10N2O6V", "space_group": "P-1", "property": "relaxed structure and formation energy", "method": {"name": "r²SCAN+rVV10", "program": "dft", "known_error": "On molecular and organic crystals with hydrogen in our tests, none with a Hubbard U, it put 14 formation energies 0.1 eV per atom below their measured enthalpies, and made volumes 5% too small, on average. Its competing phases and elements may have used any of our builds. Put on one zero, their energies agreed within 0.13 meV per atom in nine of ten, but about one magnetic run in fifty ended in another state."}, "notes": ["The hull is built from a list of measured and predicted phases of these elements, in the same method. Most of those were relaxed by a learned potential and then loosely by DFT, which in a few left the potential's cell as it was.", "In our tests the cohesive energies of 22 transition metals missed by 0.4 eV per atom on average, and a compound carries its elements' errors in proportion.", "The formation energy leaves out zero-point energy, which matters with so much hydrogen.", "The cohesive energy is relative to free atoms, and not to free molecules.", "An organic compound can lie far above the hull and still keep, since its bonds change only over high barriers.", "The groups are judged by their atoms' distances, and leave out bonds to metals.", "A label such as N1 counts that element's sites, in the structure's order.", "The formation energy is relative to N₂ molecules, H₂ molecules, bcc V, graphite and O₂ molecules.", "Our list of phases has no other structure of this formula, so none was compared.", "Without a U, the gap in r²SCAN+rVV10 of a compound with moments on an open d shell can be several times too narrow.", "r²SCAN+rVV10 can choose the wrong magnetic order, or give one to a crystal that really has none."], "caution": "Some of these results are doubtful; see the notes after them.", "structure": {"cell": {"a": 7.525, "b": 9.655, "c": 9.609, "alpha": 90.54, "beta": 73.84, "gamma": 82.01}, "sites": [["N", "2i", 0.0514, 0.1556, 0.1876], ["N", "2i", 0.1778, 0.6825, 0.5914], ["H", "2i", 0.0923, 0.7504, 0.1762], ["H", "2i", 0.1588, 0.229, 0.5823], ["H", "2i", 0.1906, 0.5335, 0.9476], ["H", "2i", 0.2502, 0.1341, -0.0098], ["H", "2i", 0.2882, 0.8726, 0.9766], ["H", "2i", 0.2761, 0.6579, 0.8544], ["H", "2i", 0.2888, 0.4881, 0.4925], ["H", "2i", 0.3799, 0.0788, 0.3825], ["H", "2i", 0.5147, 0.5786, 0.2835], ["H", "2i", 0.5158, 0.835, 0.2686], ["V", "2i", 0.0098, 0.3962, 0.2333], ["C", "2i", 0.0484, 0.0564, 0.7028], ["C", "2i", 0.0557, 0.9094, 0.7041], ["C", "2i", 0.0803, 0.8637, 0.1793], ["C", "2i", 0.1693, 0.0778, 0.0769], ["C", "2i", 0.1674, 0.116, 0.5829], ["C", "2i", 0.1801, 0.8226, 0.5863], ["C", "2i", 0.1891, 0.9315, 0.069], ["C", "2i", 0.2885, 0.0324, 0.4721], ["C", "2i", 0.2962, 0.599, 0.4845], ["C", "2i", 0.2991, 0.8836, 0.4709], ["C", "2i", 0.3869, 0.3593, 0.0643], ["C", "2i", 0.3874, 0.3231, 0.2207], ["C", "2i", 0.4213, 0.6506, 0.3677], ["C", "2i", 0.422, 0.7927, 0.3598], ["O", "2i", 0.0562, 0.4452, 0.7065], ["O", "2i", 0.1593, 0.6172, 0.8959], ["O", "2i", 0.2186, 0.3987, 0.0532], ["O", "2i", 0.2257, 0.3372, 0.3124], ["O", "2i", 0.4636, 0.7159, 0.7513], ["O", "2i", 0.4693, 0.6514, 0.0341]], "relaxed_in": "r²SCAN+rVV10", "before_relaxation": {"source": "a measured one from the Crystallography Open Database", "space_group": "P-1", "cell": {"a": 7.633, "b": 9.78, "c": 9.862, "alpha": 89.35, "beta": 73.95, "gamma": 80.56}, "sites": [["N", "2i", 0.0494, 0.1565, 0.1903], ["N", "2i", 0.173, 0.6855, 0.5915], ["H", "2i", 0.086, 0.7727, 0.1742], ["H", "2i", 0.1629, 0.208, 0.5863], ["H", "2i", 0.171, 0.543, 0.94], ["H", "2i", 0.2373, 0.1213, 0.0093], ["H", "2i", 0.2612, 0.8859, 0.9947], ["H", "2i", 0.271, 0.636, 0.862], ["H", "2i", 0.2808, 0.5119, 0.4834], ["H", "2i", 0.3584, 0.0734, 0.4062], ["H", "2i", 0.4788, 0.5991, 0.2955], ["H", "2i", 0.4898, 0.8303, 0.2901], ["V", "2i", 0.0107, 0.3935, 0.2348], ["C", "2i", 0.0508, 0.0541, 0.705], ["C", "2i", 0.055, 0.9097, 0.7042], ["C", "2i", 0.0747, 0.8688, 0.1787], ["C", "2i", 0.1637, 0.0778, 0.0825], ["C", "2i", 0.1671, 0.1124, 0.5879], ["C", "2i", 0.1775, 0.8237, 0.588], ["C", "2i", 0.1794, 0.9357, 0.0729], ["C", "2i", 0.2822, 0.0323, 0.48], ["C", "2i", 0.2835, 0.6066, 0.483], ["C", "2i", 0.2909, 0.8851, 0.4755], ["C", "2i", 0.3798, 0.3583, 0.0677], ["C", "2i", 0.3864, 0.3203, 0.2209], ["C", "2i", 0.403, 0.6585, 0.3689], ["C", "2i", 0.4084, 0.7951, 0.3654], ["O", "2i", 0.0526, 0.4505, 0.707], ["O", "2i", 0.1663, 0.609, 0.886], ["O", "2i", 0.2137, 0.3988, 0.0586], ["O", "2i", 0.2275, 0.3323, 0.3105], ["O", "2i", 0.4664, 0.7158, 0.7551], ["O", "2i", 0.4802, 0.6529, 0.0282]]}}, "values": {"formation_energy_eV_per_atom": -0.502, "energy_above_hull_meV_per_atom": 185, "cohesive_energy_eV_per_atom": 5.44, "band_gap_eV": 1.73, "gap_is_direct": false, "least_direct_gap_eV": 1.89, "density_g_per_cm3": 1.77, "volume_Å3_per_atom": 10.05, "magnetic_order": "ferromagnetic", "kind_of_order_is_decided_in_this_method": false, "net_moment_μB_per_formula_unit": 1.0, "covalent_groups_of_non_metals_per_formula_unit": {"C12H8N2": 1, "H2O": 1, "C2O4": 1}, "dimensions_of_bonding": 0, "is_polar": false, "nearest_neighbours_Å": {"H–O": 0.99, "H–C": 1.08, "C–O": 1.21, "N–C": 1.33, "C–C": 1.36, "V–O": 1.59}, "neighbours": {"N1 and N2": "2 C at 1.33 to 1.36 Å (118 to 119° apart) and 1 V at 2.10 to 2.32 Å", "H1, H2, H4, H5, H7, H8, H9 and H10": "1 C at 1.08 to 1.09 Å", "H3 and H6": "1 O at 0.99 to 1.00 Å, facing 1 O at 1.65 to 1.68 Å (O–H···O 168 to 173°)", "V": "4 O (1 at 1.59, 2 at 1.99 and 1 at 2.02 Å) and 2 N at 2.10 and 2.32 Å [VO₄N₂ octahedron, uneven bonds, angles 74 to 106°]", "C1 and C10": "3 C at 1.40 to 1.43 Å", "C2 and C6": "1 N at 1.35 to 1.36 Å and 2 C at 1.41 to 1.43 Å", "C3, C5, C7, C8, C13 and C14": "1 H at 1.08 to 1.09 Å and 2 C at 1.36 to 1.43 Å (C–C–C 119 to 121°)", "C4 and C9": "1 H at 1.08 to 1.09 Å, 1 N at 1.33 Å and 1 C at 1.40 Å (N–C–C 122 to 123°)", "C11 and C12": "2 O at 1.21 to 1.30 Å (125 to 126° apart) and 1 C at 1.55 Å", "O1": "1 V at 1.59 Å", "O2": "2 H at 0.99 and 1.00 Å (108° apart) and 1 V at 2.02 Å", "O3 and O4": "1 C at 1.28 to 1.30 Å and 1 V at 1.99 Å (C–O–V 116°)", "O5 and O6": "1 C at 1.21 to 1.23 Å"}, "lowest_mixture_of_other_formulas": [{"formula": "C", "share_of_atoms": 0.391}, {"formula": "(NH4)2CO3·H2O", "space_group": "Pnma", "share_of_atoms": 0.386, "formation_energy_eV_per_atom": -0.855, "structure_is_from": "OQMD"}, {"formula": "V3O5(OH)", "space_group": "P2_1/c", "share_of_atoms": 0.101, "formation_energy_eV_per_atom": -2.485, "structure_is_by_analogy": true}, {"formula": "(NH4)4(CO3)(HCO3)2·H2O", "space_group": "Fmm2", "share_of_atoms": 0.093, "formation_energy_eV_per_atom": -0.915, "structure_is_from": "the Materials Project"}, {"formula": "NH4CH2O2N", "space_group": "Ibam", "share_of_atoms": 0.028, "formation_energy_eV_per_atom": -0.731, "structure_is_from": "the Materials Project"}], "energy_above_that_mixture_meV_per_atom": 185}, "measured": ["Measured at 295 K: a = 7.633 Å, b = 9.780 Å, c = 9.862 Å, α = 89.35°, β = 73.95° and γ = 80.56° (Fu et al., Acta Crystallographica E, 2004; COD 2204512). The relaxed volume is 4.9% smaller. In the measured cell, the relaxed fractional coordinates put every atom but H within 0.15 Å of its measured place, and every H within 0.31 Å. A measured place of H is often rough, above all where it was found with X-rays, which hardly see H and put it too near the atom that it is bonded to."], "notes_on_the_results": {"notes": ["DFT reaches this structure both by itself and after a learned potential has taken the relaxation's first steps. No distortion of lower symmetry was looked for, except any that an order of spins or orbitals brings, so the crystal may be unstable against one.", "The lowest orders that were compared lie within 1 meV per magnetic atom of each other, so in this method the crystal would order only below about 10 K, if at all, unless other pairs of spins couple more strongly.", "The strongest bonds, judged by their lengths, form separate VC₁₄O₆N₂H₁₀ groups, and the shortest contact between those is H–O at 1.65 Å. Between atoms other than H it is O–O at 2.63 Å.", "The magnetic order is undecided, since the lowest states are too close to rank with confidence.", "The gap depends on the order: in r²SCAN+rVV10 and on the same k-points, another state, with opposed spins and no net moment, has a gap that is 0.09 eV wider.", "The band gap runs from the top of the valence bands at the zone-boundary point k = (0.5, 0.5, 0.5) in the majority spin to the bottom of the conduction bands at a point near k = (0.3, 0.38, 0.25) in the other. At their nearest, the two edges' k-points lie 0.22 Å⁻¹ apart. The least direct gap within one spin lies at a point near k = (0.54, 0.23, 0.15). Here k is in the reciprocal axes of the conventional cell."]}, "run_times": {"relaxation_and_ground_state": ["The learned potential PET-OMat, first guess at the structure, which DFT may not use (66 atoms): 22 s on 4 vCPUs (Intel Xeon).", "r²SCAN+rVV10 single point, 24 runs: from 7 s (66 atoms, 12 k-points, light settings) to 35 s (132 atoms, 6 k-points, spin-polarised, light settings) on 16 vCPUs, summing to 6.2 min.", "r²SCAN+rVV10 relaxation, 5 runs (66 atoms, spin-polarised): from 14 s (18 k-points, 2 steps) to 93 s (60 k-points, 2 steps) on 16 vCPUs (AMD EPYC), summing to 3.9 min.", "r²SCAN+rVV10 single point with band energies, 3 runs (66 atoms, 60 k-points, spin-polarised): from 32 s (bands at 15 k-points) to 3.9 min (bands at 98 k-points) on 16 vCPUs, summing to 5.5 min.", "Together these used 4.2 vCPU-hours."]}}